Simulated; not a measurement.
{"formula": "Cs2CrCl4", "space_group": "Cmce", "property": "magnetic ground state among collinear orders", "method": {"name": "r²SCAN+U+rVV10 (U = 1 eV on Cr)", "program": "dft", "known_error": "On oxides and halides with a U in our tests, it told rightly whether a magnet has a net moment or is an antiferromagnet in 158 of 184, missed measured ordered moments by 0.3 μB on average, and gave an order to 10 of 11 that really have none. Its competing phases and elements may have used any of our builds. Put on one zero, their energies agreed within 0.13 meV per atom in nine of ten, but about one magnetic run in fifty ended in another state."}, "notes": ["The moments are spins alone, and a site's is that within a sphere whose radius is about 0.4 of its atom's shortest bond.", "In our tests on five chlorides and bromides, the gap in r²SCAN with a U was up to 1.5 eV too narrow."], "caution": "Some of these results are doubtful; see the notes after them.", "structure": {"cell": {"a": 16.445, "b": 7.291, "c": 7.291}, "sites": [["Cs", "8d", 0.358, 0, 0], ["Cr", "4a", 0, 0, 0], ["Cl", "8d", 0.148, 0, 0], ["Cl", "8f", 0, 0.2325, 0.2325]], "relaxed_in": "r²SCAN+U+rVV10 (U = 1 eV on Cr)", "starting_structure": "a guess, made by putting other elements into another crystal's structure, and relaxing or resizing it with learned potentials"}, "values": {"magnetic_order": "ferromagnetic", "kind_of_order_is_decided_in_this_method": false, "net_moment_μB_per_formula_unit": 4.0, "magnetisation_T": 0.21, "site_moments_μB": {"Cr": 3.47}, "list_of_orders": [{"order": "parallel spins", "energy_meV_per_magnetic_atom": 0}, {"order": "spins opposed in none of the Cr–Cr pairs at 5.16 Å and all at 8.99 Å", "energy_meV_per_magnetic_atom": 0.1}, {"order": "spins opposed in 1/4 of the Cr–Cr pairs at 5.16 Å and 1/4 at 8.99 Å", "energy_meV_per_magnetic_atom": 17.4}, {"order": "spins opposed in half of the Cr–Cr pairs at 5.16 Å and none at 8.99 Å", "energy_meV_per_magnetic_atom": 33}, {"order": "spins opposed in all of the Cr–Cr pairs at 5.16 Å and all at 8.99 Å", "energy_meV_per_magnetic_atom": 71}]}, "ground_state": {"method": "r²SCAN+U+rVV10", "program": "dft", "energy_above_hull_meV_per_atom": 0}, "notes_on_the_results": {"notes": ["By their coarse meshes of k-points, the list's energies can be several meV off.", "The magnetic order is undecided, since the lowest states are too close to rank with confidence. One of them has opposed spins and no net moment, and the values are for another. The pairs that Cl bridges at over 140° are Cr–Cl–Cr at 5.16 Å (180°).", "This is the lowest state found from nine collinear starts. The list's distances and energies, per Cr, are from rougher runs with fewer k-points, on the structure relaxed from parallel spins. With the full k-points, and relaxed only where that promised a gain, the best other state lies 0.1 meV per Cr higher. The list leaves out further states, from +33 up.", "The electrons with a U may settle in several states, and this is the lowest that a search found in this cell."]}}